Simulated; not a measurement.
{"material": "amorphous La₇₅Hf₂₅ oxide", "nominal_atomic_percent": {"Hf": 9.52, "La": 28.57, "O": 61.9}, "how_its_cells_were_made": "The learned potential PET-MAD-S 1.6 cooled 6 melts of about 98 atoms (starting temperature 4300 to 4500 K) at 94 to 290 K/ps, with its pressure corrected to DFT's, to 45% of their starting temperature, and then to 300 K in a few ps. VASP, in r²SCAN+rVV10 without spin, then relaxed each glass's atoms and volume at 0 K. Springs kept the hot anions from pairing. So fast a quench leaves more disorder than a real glass has, and the composition may really crystallise or unmix.", "cell": "Number 5 of 6. One cell's values scatter about the glass's.", "atoms_in_the_cell": {"Hf": 10, "La": 28, "O": 62}, "structure": {"method": "A learned potential's quench, last relaxed in r²SCAN+rVV10 by our DFT code.", "cubic_cell_side_angstrom": 11.649, "positions_angstrom": {"Hf": [[1.14, 0.25, 2.6], [4.81, 8.4, 10.53], [10.41, 10.84, 8.62], [2.55, 9.88, 5.0], [5.03, 7.83, 4.81], [11.17, 9.41, 5.85], [9.94, 4.16, 6.04], [7.93, 9.22, 9.92], [2.46, 3.26, 2.36], [0.93, 4.09, 7.88]], "La": [[3.94, 2.22, 8.17], [9.56, 0.44, 0.58], [4.11, 0.69, 0.43], [0.88, 5.9, 4.5], [4.17, 4.61, 5.7], [7.05, 2.53, 6.51], [2.61, 7.11, 8.08], [2.84, 10.81, 8.27], [0.72, 9.13, 10.89], [6.63, 10.23, 6.74], [0.82, 5.46, 0.1], [5.05, 4.58, 10.35], [6.94, 0.79, 9.74], [4.54, 5.76, 2.09], [3.04, 8.75, 1.83], [9.05, 0.23, 4.25], [8.07, 6.32, 4.05], [10.52, 6.79, 8.76], [6.67, 6.26, 7.83], [10.55, 8.85, 2.57], [9.39, 3.4, 10.02], [0.73, 1.33, 5.7], [6.77, 2.72, 1.62], [10.25, 3.36, 2.58], [4.59, 0.77, 4.16], [0.82, 1.59, 10.45], [6.8, 9.75, 1.64], [8.07, 6.15, 0.28]], "O": [[2.13, 1.76, 3.78], [10.15, 5.63, 11.01], [5.42, 0.48, 7.87], [8.6, 1.68, 2.47], [6.01, 9.39, 9.06], [7.33, 5.0, 9.92], [9.38, 2.42, 5.41], [10.68, 8.88, 7.68], [4.63, 9.81, 5.35], [4.79, 6.73, 9.31], [5.29, 8.15, 2.77], [6.78, 8.17, 11.36], [0.37, 3.69, 5.85], [0.82, 7.75, 1.25], [5.15, 2.23, 10.58], [10.22, 5.26, 4.41], [8.34, 10.64, 8.44], [4.29, 6.85, 6.43], [10.05, 9.42, 10.27], [4.72, 2.43, 5.75], [2.96, 4.8, 3.7], [6.81, 8.0, 5.71], [8.31, 7.49, 8.96], [7.97, 2.1, 11.4], [5.83, 0.27, 2.06], [0.68, 10.56, 4.35], [1.74, 9.14, 6.66], [10.77, 2.55, 0.38], [8.25, 4.66, 2.32], [2.98, 0.72, 9.97], [4.47, 9.95, 0.27], [4.44, 2.67, 2.44], [0.71, 10.87, 9.29], [9.48, 9.62, 4.86], [0.74, 6.07, 7.06], [1.48, 2.09, 7.87], [8.07, 4.94, 6.21], [2.92, 8.02, 4.12], [8.08, 2.22, 8.41], [1.94, 1.51, 1.14], [3.89, 7.21, 0.3], [0.67, 3.87, 9.87], [5.66, 5.84, 4.24], [0.31, 10.72, 1.16], [10.87, 11.37, 6.68], [8.6, 7.65, 2.18], [7.69, 10.77, 11.28], [2.76, 0.03, 5.99], [2.94, 4.36, 0.69], [2.93, 10.84, 3.0], [10.25, 0.85, 9.79], [0.88, 7.05, 9.9], [3.02, 8.96, 9.62], [6.05, 4.88, 0.73], [11.18, 1.16, 3.33], [2.87, 4.57, 7.91], [8.99, 10.53, 2.24], [5.57, 4.06, 7.78], [6.9, 0.39, 5.25], [11.51, 7.9, 4.52], [0.7, 4.43, 2.38], [10.41, 4.42, 7.99]]}}, "density": {"method": "The volume that VASP's r²SCAN+rVV10 gave after the learned potential's quench.", "known_error": "It was 4% from the measured density (root mean square) in 45 oxide glasses and dense films.", "g_per_cm3": 7.0}, "thermal_conductivity": {"method": "Calculated by the harmonic theory of Allen and Feldman, in r²SCAN+rVV10 without spin, by our plane-wave PAW DFT code. That relaxed the cell's atoms again at its volume, to 0.003 eV/Å, and found its force constants by perturbation theory, at 500 eV and Γ. They were interpolated to 4×4×4 wavevectors, with the long-ranged forces of the Born charges. A mode's diffusivity sums its couplings to the others by the heat flux, and we gave that sum's delta function a Gaussian's standard deviation of 0.86 meV, which is four spacings of the lower half of the modes. The modes have Bose–Einstein statistics, and the structure is frozen at every temperature. Anharmonicity, the long free paths of sound waves, any electrons' heat and a film's interfaces are left out.", "known_error": "It usually reads low, and it failed its check on films. For about 55 bulk oxide glasses at room temperature, it gave a median 0.8 of the measured value, and 0.65 to 1.1 for eight in ten. About a quarter of those were measured as diffusivities, which we multiplied by our own heat capacities. For 19 oxide and nitride films the median was 0.8 too, but that range was 0.5 to 1.6, and it predicted the changes between one laboratory's films no better than assuming none. In–Zn and In–Ga–Zn oxides read 0.45 to 0.75, and no oxide of Hf or Zr could be checked. Other temperatures are nearly unchecked, and the cold values can be much lower still, as Si₃N₄'s was at 100 K.", "at_300_k_w_per_m_k": 0.724, "along_x_y_and_z_at_300_k_w_per_m_k": [0.746, 0.716, 0.711], "by_temperature_w_per_m_k": {"100 K": 0.417, "150 K": 0.547, "200 K": 0.632, "250 K": 0.688, "300 K": 0.724, "400 K": 0.767, "500 K": 0.789, "600 K": 0.802}}, "dielectric_response": {"method": "Perturbation theory in r²SCAN+rVV10 by our DFT code, on a shifted 2×2×2 mesh, with the ions' part from the harmonic modes at Γ. One soft mode can dominate that part in a cell.", "known_error": "These weren't themselves checked against measurements. In 356 oxide cells both constants were a median 2% above those of a method in VASP, whose static constant erred by about 25% against measured oxides. That one was 1.6 to 1.8 times too high for five of nine films with much La or Zr, and only 0.4 to 0.6 of the four highest measured constants, those of Nb₂O₅, SrTa₂O₆, LaLuO₃ and a bismuth borate.", "electronic_dielectric_constant": 4.26, "static_dielectric_constant": 24.8, "mean_born_charges_e": {"Hf": 4.73, "La": 4.12, "O": -2.62}}, "notes_on_the_results": {"remarks": ["1 of the 6 melts showed Bragg peaks at first, and ended amorphous only when cooled again, faster."]}, "run_times": ["r²SCAN+rVV10 relaxation, perturbation theory with a field and Allen–Feldman sums in our DFT code (100 atoms): 880 s on 16 vCPUs (AMD EPYC)."]}